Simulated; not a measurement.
{"formula": "CoNiPd", "space_group": "C2/m", "property": "magnetocrystalline anisotropy and orbital moments", "method": {"name": "r²SCAN with spin–orbit coupling, in the projected form, by second variation, summed by tetrahedra, without the spins' canting", "program": "dft", "known_error": "On 20 ferromagnetic metals in our tests, given their measured structures and orders, it had the measured easy direction for 16 and the anisotropy constant within a factor of two for 10, but another order can reverse its sign. r²SCAN has no unique form for spins that can tilt. On 60 random magnets with small cells, in the DFT code but with smearing, older PAW data and coarser k-meshes, the spin–orbit part in its multicollinear form, which we trust less, differed from the projected form's by a median of 21%, and had the other sign for 6."}, "notes": ["The anisotropy field is 2K/M, the magnetic hardness is √(K/μ₀M²), and the bound on the energy product is for a coercivity as large as that field.", "The anisotropy is for 0 K, and includes the dipolar energy. We haven't tested the orbital moments against measurements.", "The remaining notes are on the crystal's structure and ground state.", "r²SCAN puts the magnetic metals Cr, Fe and Co too low in energy beside many of their compounds, so one that has been made can seem unstable, most of all where that element is among its competing phases.", "r²SCAN can give a metal moments that are too large, or that the real one lacks, and can choose the wrong order."], "structure": {"cell": {"a": 11.09, "b": 2.604, "c": 5.231, "beta": 104}, "sites": [["Co", "4i", 0.0004, 0, 0.2187], ["Ni", "4i", 0.3351, 0, 0.9194], ["Pd", "4i", 0.343, 0, 0.4164]], "relaxed_in": "r²SCAN", "starting_structure": "a calculated one from the Alexandria database"}, "values": {"anisotropy_constant_MJ_per_m3": 1.06, "anisotropy_energy_meV_per_magnetic_atom": 0.12, "easy_axis": "[1 0 0.55]", "hard_axis": "b", "direction_is_clear_of_the_k_point_error": true, "anisotropy_field_T": 2.8, "magnetic_hardness_parameter": 1.19, "bound_on_the_energy_product_kJ_per_m3": 186, "spin_magnetisation_T": 0.97, "orbital_moments_μB": {"spins along [1 0 0.55]": {"Co": 0.097, "Ni": 0.068, "Pd": 0.029}, "spins along [−0.01 0 1]": {"Co": 0.081, "Ni": 0.053, "Pd": 0.024}}}, "ground_state": {"method": "r²SCAN", "program": "dft", "energy_above_hull_meV_per_atom": 51, "magnetic_order": "ferromagnetic"}, "notes_on_the_results": {"notes": ["Spin–orbit coupling is added to the collinear state by second variation. In r²SCAN the spin moments within atomic spheres are Co 2.11, Ni 0.86, Pd 0.29 μB. The magnetic atoms are taken to be those of Co and Ni.", "The easiest direction is [1 0 0.55]. Spins along [−0.01 0 1] cost 0.121 meV per magnetic atom more, and along b, the hardest, 0.131. The barrier between the first two is K = 1.06 MJ/m³, to within about 0.03 from the k-points and how they are summed.", "In meV per magnetic atom, the energy along [−0.01 0 1] less that along [1 0 0.55] is made of +0.133 from spin–orbit coupling in second variation with smearing, +0.000 from removing the smearing and −0.011 from the dipolar fields between the atoms (without a sample's shape). Half the change in each element's spin–orbit energy is Co +0.120, Ni +0.068, Pd −0.057. That splits what two elements cause together equally between them, and would add up to the first part if second order were exact.", "Orbital moments are means over a site's atoms, projected on orthogonalised (Löwdin) atomic orbitals, in second variation, and positive where parallel to the atom's spin.", "The dipolar part is summed over the spin density of the run without spin–orbit coupling. It leaves out each atom's field on itself, taking an atom to be all the points that lie nearest to it.", "In its projected form, r²SCAN sees the spin density only along the direction that is being tested, so a tilt of the spins away from that direction has no exchange field. Symmetry lets the spins cant when they lie along some of these directions. The projected form leaves out the energy of that canting, which can exceed the whole anisotropy, and reverse its sign.", "The finest k-mesh has 14,175 points. The directions' energies are summed on it by tetrahedra, which have no smearing but converge more slowly with the k-mesh. The density, the spin and orbital moments and the elements' shares have a Gaussian smearing of 0.1 eV. The PAW data and the cutoff, of 561 eV, are the defaults of the DFT code."]}, "run_times": {"this_property": ["r²SCAN single point (6 atoms, 525 k-points, spin-polarised): 31 s on 4 vCPUs (Intel Xeon).", "NumPy and SciPy, dipolar sum over the spin density: 3 s on 4 vCPUs (Intel Xeon).", "r²SCAN single point with force-theorem magnetic anisotropy, continued from the converged state, 2 runs (6 atoms, 525 k-points, spin-polarised): 4.7 min (4,200-point k-mesh for the non-self-consistent bands) and 16 min (14,175-point k-mesh for the non-self-consistent bands) on 4 vCPUs (Intel Xeon).", "Together these used 85 vCPU-minutes."]}}